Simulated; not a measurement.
{"formula": "Na3Sc3PaSe8", "space_group": "R-3m", "property": "altermagnetism and spin splitting", "method": {"name": "r²SCAN+rVV10", "program": "dft", "known_error": "Its classing of a given order agreed with a second analysis for all 137 antiferromagnets in our tests, so it is as sure as the calculated order and structure."}, "notes": ["These values belong to the calculated collinear order, which may well not be the real one, and another order would have others.", "The values leave out spin–orbit coupling.", "The remaining notes are on the crystal's structure and ground state.", "Few compounds of Pa have been made, so a missing competing phase is likelier than usual.", "A partly filled 5f shell has several states in r²SCAN, and a calculation can end in one that is up to 0.1 eV per atom above the lowest, with another gap and another ranking of the magnetic orders.", "The moments on protactinium are the spins alone, without the orbital moment, which opposes the spin and is usually as large or larger. The real moments on protactinium, and their order, may be quite different, or they may vanish.", "r²SCAN puts the filled 5f levels of protactinium too high and the empty ones too low, so the real gap may be much wider than r²SCAN's.", "The ground state's band edges weren't searched for again with spin–orbit coupling, so its gap with that may be too wide. The ground state's two gaps alone don't show whether spin–orbit coupling has inverted the bands.", "With spin–orbit coupling a gap in r²SCAN+rVV10 is usually too narrow, unless the bands are inverted, so it needn't be nearer the real one than the gap without.", "r²SCAN+rVV10 can choose the wrong magnetic order, or give one to a crystal that really has none."], "caution": "The crystal's structure or ground state is in some doubt; see the notes after the results.", "values": {"is_altermagnet": false, "largest_spin_moment_within_a_sphere_μB": 0.93}, "structure": {"cell": {"a": 7.915, "c": 20.498}, "sites": [["Na", "9d", 0.5, 0, 0.5], ["Sc", "9e", 0.5, 0, 0], ["Pa", "3a", 0, 0, 0], ["Se", "6c", 0, 0, 0.2597], ["Se", "18h", 0.1594, 0.8406, 0.591]], "relaxed_in": "r²SCAN+rVV10", "starting_structure": "a calculated one from the Alexandria database"}, "ground_state": {"method": "r²SCAN+rVV10", "program": "dft", "energy_above_hull_meV_per_atom": 29, "magnetic_order": "antiferromagnetic", "kind_of_order_is_decided_in_this_method": false}, "notes_on_the_results": {"notes": ["In the calculated order, spins are opposed in 2/3 of the Pa–Pa pairs at 7.92 Å and in 1/3 at 8.22 Å. The real crystal's pattern can be another.", "It isn't an altermagnet, since a translation takes one spin's atoms to the other's, which makes the two spins' bands the same at every k-point. None of the orders that were searched is one.", "The remaining notes are on the crystal's structure and ground state.", "The magnetic order is undecided, since the lowest states are too close to rank with confidence. The spins lie 7.9 Å or more apart and hardly couple, so they would be paramagnetic at all but the lowest temperatures.", "The gap depends on the order: in r²SCAN+rVV10 and on the same k-points, another state, with a net moment of 1.0 μB per formula unit, has a gap that is 0.05 eV narrower."]}}